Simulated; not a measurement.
{"formula": "Ta5Al3C", "space_group": "P6_3/mcm", "property": "orbital make-up of the electronic states", "method": {"name": "r²SCAN, with Löwdin's projections of the states", "program": "our DFT code", "known_error": "In our tests on 61 crystals, our DFT code and VASP agreed within 0.05 eV on a centre and 1 point on a share nine times in ten, but another choice of orbitals often changes a share by 10 to 60% of itself, and typically moves a centre by 0.1 eV, or by 0.3 for an early metal's d and 0.7 for a metal's p."}, "notes": ["Our DFT code projects the states on free atoms' orbitals, made orthogonal by Löwdin's method, and our own script averages over energy, so counts and shares are approximate.", "A shell's centre is the mean energy of the middle 80% of its filled states, over all its element's atoms, and its marks are the means around their 10% and 90% points. Its count includes its share of the bonds, so a formally empty shell has one too.", "Energies are from the Fermi level, and states are counted down to −17 eV. A shell may have gaps between its marks, so its centre is a mean and needn't be a level. Weight in a distant band can pull a mark far out, and the centre too.", "Densities of states are of both spins, and are converged to about 5%, except beside narrow peaks and in dips. Those at the Fermi level are averaged over about 0.1 eV, so beside a steep edge they take in its tail.", "The rest of the states lies in shells that aren't named, such as most elements' outer s, or in no orbital, as between the atoms. Most metals' empty p shells aren't projected on, so their neighbours' counts and shares take in part of that weight.", "These states are calculated without spin–orbit coupling, which would split Ta 5d."], "values": {"filled_shells": {"Ta 5d": {"electrons_per_atom": 4.0, "centre_eV": -2.65, "lower_mark_eV": -6.0, "upper_mark_eV": -0.7}, "Al 3p": {"electrons_per_atom": 2.4, "centre_eV": -3.04, "lower_mark_eV": -6.6, "upper_mark_eV": -0.9}, "C 2p": {"electrons_per_atom": 3.2, "centre_eV": -4.67, "lower_mark_eV": -6.9, "upper_mark_eV": -2.1}}, "states_at_the_fermi_level_per_eV_per_atom": 0.3, "mean_states_per_eV_per_atom_in_ranges_from_the_fermi_level": {"−1.5 to 0 eV": 0.54, "−0.3 to 0 eV": 0.28, "0 to 0.3 eV": 0.38, "0 to 1.5 eV": 0.48}, "shares_at_the_fermi_level_percent": {"Ta 5d": 83, "Al 3p": 7, "C 2p": 5, "the rest": 5}, "states_at_the_fermi_level_per_eV_per_atom_of_its_element": {"Ta 5d": 0.45, "Al 3p": 0.066, "C 2p": 0.13}}, "structure": {"cell": {"a": 7.762, "c": 5.315}, "sites": [["Ta", "4d", "1/3", "2/3", 0], ["Ta", "6g", 0.2323, 0, 0.25], ["Al", "6g", 0.5914, 0, 0.25], ["C", "2b", 0, 0, 0]], "relaxed_in": "r²SCAN", "starting_structure": "a calculated one from the Materials Project"}, "ground_state": {"method": "r²SCAN", "program": "our DFT code", "energy_above_hull_meV_per_atom": 42, "magnetic_order": "none"}, "notes_on_the_results": {"notes": ["Within 1.5 eV of the Fermi level the density of states, per eV and atom and averaged over about 0.1 eV, is highest (0.84) at the lower end of that range. Within 1.5 eV of the Fermi level it is lowest (0.26) at −0.10 eV."]}, "run_times": {"this_property": ["Our DFT code, r²SCAN single point with density of states (18 atoms, 252 k-points, 1,300-point k-mesh for the density of states): 19 s on 16 vCPUs (AMD EPYC)."]}}